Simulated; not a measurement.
{"formula": "CeCu3Mn4O12", "space_group": "Im-3", "property": "band gap", "method": {"name": "HSE06, without phonons or spin–orbit coupling", "program": "dft"}, "notes": ["HSE06 exaggerates a metal's splitting of the spins, and can make a half-metal of one that really has no such gap, or no moments.", "The calculation keeps the crystal's symmetry, so it could miss a gap that needs orbitals or charges to order, or atoms to pair.", "The remaining notes are on the crystal's structure and ground state.", "r²SCAN+U can choose the wrong magnetic order, or give one to a crystal that really has none."], "caution": "Some of these results are doubtful; see the notes after them.", "structure": {"cell": {"a": 7.323}, "sites": [["Ce", "2a", 0, 0, 0], ["Cu", "6b", 0, 0.5, 0.5], ["Mn", "8c", 0.25, 0.25, 0.25], ["O", "24g", 0, 0.1758, 0.2978]], "relaxed_in": "r²SCAN+U (U = 1 eV on Ce and 1.7 eV on Mn)", "starting_structure": "a calculated one from the Materials Project"}, "values": {"band_gap_eV": 0.0, "gap_of_one_spin_eV": 2.4, "sizes_of_the_largest_moments_within_atomic_spheres_μB": {"Mn": 3.12, "Cu": 0.72}}, "ground_state": {"method": "r²SCAN+U", "program": "dft", "energy_above_hull_meV_per_atom": 0, "band_gap_eV": 0.0, "magnetic_order": "ferrimagnetic"}, "notes_on_the_results": {"notes": ["It is a half-metal in HSE06: the minority spin has a gap of 2.40 eV, with the Fermi level about 1.9 eV above the gap's lower edge.", "In r²SCAN+U it is a half-metal too.", "The remaining notes are on the crystal's structure and ground state.", "The Mn ions lie on a symmetry axis and, by a rough count from the net moment, may have their d level partly filled, and no run started from a Jahn–Teller distortion that alternates from ion to ion. So r²SCAN+U could have missed a gap that needs such a distortion, or an order of the orbitals or charges.", "The crystal comes out as a metal with its U, which suits insulators: a U favours moments, and an order of charges or orbitals that would open a gap can be missed."], "on_the_method": {"known_error": "In our tests HSE06 and r²SCAN disagreed on which magnets are half-metals, as on Co₂MnSi and Co₂FeSi, and we have no test of one spin's gap against measurement."}}, "run_times": {"this_property": ["HSE06 single point with band energies, 2 runs (20 atoms, 5×5×5 k-mesh, bands at 4 k-points, spin-polarised): 5.3 to 6.9 min each on 16 vCPUs (AMD EPYC).", "PBEsol+U single point, 6 runs (20 atoms, 3×3×3 k-mesh, spin-polarised): 9 to 18 s each on 4 vCPUs (AMD EPYC), summing to 89 s.", "PBEsol+U search for the lowest filling of the orbitals (20 atoms, 3×3×3 k-mesh, spin-polarised, light settings): 9 s on 4 vCPUs (AMD EPYC).", "Together these used 3.4 vCPU-hours."]}}